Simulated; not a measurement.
{"formula": "Cu2CdCl4", "space_group": "P-42m", "property": "Bader charges", "method": {"name": "r²SCAN, with Bader's analysis of the density", "program": "our DFT code", "known_error": "In our tests on over 100 crystals, our DFT code's and VASP's mean charges of an element differed by 0.01 e in the median, and by about 0.3 e at most, in perchlorates, where our DFT code's match a calculation with all the electrons."}, "notes": ["A Bader charge is not an oxidation state: in a salt it's usually smaller, and in an alloy it also counts how the atoms share the space.", "Our own script averages the atoms' charges, and gives any maximum of the density on a bond between two like atoms of a non-metal or metalloid to those atoms.", "The remaining notes are on the crystal's structure and ground state.", "r²SCAN binds monovalent Cu in halides too weakly against divalent Cu and the metal, by 0.3 to 0.5 eV for each Cu atom in our tests against measurement. So it makes the real CuCl, CuBr and CuI unstable, and halides with less Cu too stable.", "r²SCAN puts Cu's and Ag's filled d levels too high, so such a compound's gap is typically 1 to 2 eV too narrow, and can close."], "structure": {"cell": {"a": 5.374, "c": 5.671}, "sites": [["Cu", "2e", 0.5, 0, 0], ["Cd", "1b", 0.5, 0.5, 0.5], ["Cl", "4n", 0.2383, 0.2383, 0.2346]], "relaxed_in": "r²SCAN", "starting_structure": "a calculated one, made by putting other elements into a structure from the Materials Project or the Crystallography Open Database and relaxing it with the learned potential PET-OMat"}, "values": {"mean_charges_e": {"Cu": 0.65, "Cd": 1.16, "Cl": -0.61}, "mean_basin_volumes_Å3": {"Cu": 14.8, "Cd": 19.8, "Cl": 28.6}}, "ground_state": {"method": "r²SCAN", "program": "our DFT code", "energy_above_hull_meV_per_atom": 68, "magnetic_order": "none"}, "run_times": {"this_property": ["Our DFT code, r²SCAN single point with Bader charges (7 atoms, 250 k-points): 18 s on 4 vCPUs (Intel Xeon)."]}}